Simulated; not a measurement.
{"formula": "GeF3", "space_group": "R-3", "property": "refractive index and optical absorption", "method": {"name": "r²SCAN by independent particles, moved to HSE06's gap, without excitons, local fields, phonons or spin–orbit coupling", "program": "dft", "known_error": "In our tests on 54 crystals with direct gaps over 1.2 eV, it missed the refractive index measured below the gap by 3% on average, while Abbe numbers were about a quarter too high, and absorption near the edge was often only half the measured."}, "notes": ["The onsets rest on HSE06's gap, which is too narrow in such halides, and leave out excitons, which lower a real edge and so take back part of that error. In our tests on five, that gap lay from 1.5 eV under the measured edge of absorption to 0.3 above it.", "Coordinates of k are in the reciprocal axes of the conventional cell.", "The remaining notes are on the crystal's structure and ground state.", "The gap of a halide in r²SCAN is typically 25 to 35% too narrow, by our tests."], "values": {"refractive_index_at_long_wavelengths": 1.6, "electronic_permittivity": 2.56, "refractive_index_at_589_nm": 1.62, "refractive_index_at_589_nm_by_polarisation": {"across c": 1.62, "along c": 1.63}, "birefringence_at_long_wavelengths": 0.008, "birefringence_at_589_nm": 0.008, "abbe_number": 38, "onset_of_direct_absorption_at_1_per_μm_eV": 5.95, "onset_above_band_gap_eV": 0.18, "onset_of_direct_absorption_at_10_per_μm_eV": 6.09, "direct_absorption_at_589_nm_per_μm": 0, "efficiency_of_an_ideal_solar_cell_0.5_μm_thick_by_direct_absorption_percent": 0.0}, "structure": {"cell": {"a": 5.156, "c": 14.161}, "sites": [["Ge", "3a", 0, 0, 0], ["Ge", "3b", 0, 0, 0.5], ["F", "18f", 0.0084, 0.2897, 0.0738]], "relaxed_in": "r²SCAN", "starting_structure": "a calculated one from the Open Quantum Materials Database"}, "ground_state": {"method": "r²SCAN", "program": "dft", "energy_above_hull_meV_per_atom": 14, "magnetic_order": "none"}, "notes_on_the_results": {"notes": ["Every transition is moved up by 1.00 eV, which makes the least direct gap 5.95 eV, as in HSE06. The band gap in HSE06 is 5.77 eV, and without phonons nothing is absorbed between the two.", "The transition across r²SCAN's least direct gap, at the zone-boundary point k = (0, 0, 1.5), is allowed: its Kane energy 2|p|²/m is 2.89 eV, as a mean over polarisations (0.00 across c and 8.7 along c).", "Some polarisation reaches 1 per μm at 5.95 eV, and at 6.06 eV all of them do, a spread of 0.11 eV. By axis, it is first reached at 6.06 eV across c and 5.95 eV along c.", "Up to 13 eV, the mean ε₂, smoothed by 0.1 eV, has 5 peaks, of which the lowest in energy and the most prominent are 3.7 at 6.4 eV, 4.0 at 7.6 eV, 2.0 at 9.2 eV and 2.5 at 10.9 eV.", "The remaining notes are on the crystal's structure and ground state.", "The crystal's relaxation began in space group P-1 with 8 atoms in the primitive cell, and ended within 0.03 Å of the higher symmetry of space group R-3."]}, "run_times": {"this_property": ["HSE06 single point with band energies (8 atoms, 60 k-points, bands at 8 k-points): 12 s on 16 vCPUs (AMD EPYC).", "r²SCAN single point with independent-particle optics, 2 runs (8 atoms, 168 k-points): 12 s (1 k-point for the optics, 16 empty bands) and 5.8 min (25 empty bands, k·p interpolation between the k-points) on 4 vCPUs (AMD EPYC).", "Together these used 27 vCPU-minutes."]}}